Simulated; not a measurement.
{"molecule": "ZrCl4(C2H4)", "what": "How tetrachloro(ethylene)zirconium ionises, takes up an electron and breaks into ions, in the gas", "formula": "C2H4Cl4Zr", "ligands": {"C2H4": "ethylene"}, "about": "Each species is calculated as one molecule in vacuum, in its lowest form found. Molecules are chosen to fill series, and some have never been made.", "series": ["The ions of ZrCl4L (L neutral), in the gas", "Ions by the loss of Cl from ZrCl4L (L neutral), in the gas", "Ions by the loss of L from ZrCl4L (L neutral), in the gas"], "method": {"program": "PySCF 2.15.1, with density fitting. Our own code converges most of its orbitals, by direct minimisation, moves the atoms, and does some of its sums in a faster order.", "structures": "Relaxed in ωB97X-D3(BJ) and def2-TZVP (def2-SVP on C and H past 12 atoms), with core potentials beyond Kr, and with diffuse s and p functions for an anion. Differences of its forces gave the harmonic vibrations. Hirshfeld's charges and spins rest on spherical, spin-restricted Hartree–Fock atoms in their ground configurations, with fractional fillings.", "search": "A neutral's shapes, conformers and spins were searched with the learned potential OrbMol-v2, and then with DFT. Each ion was relaxed in its likely spins, first in def2-SVP, from the neutral's structure, from forms that the potential proposed and, with up to 8 atoms, from stretched and bent ones. It's the lowest form that any start reached, even if its bonds changed. Other isomers weren't searched for, and may lie lower.", "energies": "Differences of single points on those structures, with all electrons and scalar relativity (X2C), in x2c-TZVPPall with diffuse s, p and d functions (on H, x2c-TZVPall with a diffuse s). Each electronic state is the lowest found in ωB97X-D3(BJ), and the other methods start from it. Open shells are unrestricted, and so is a singlet where that was found to lower it. The main method is ωB97M-V, whose VV10 term is added after convergence, and B2GP-PLYP is a double hybrid. Each species has the spin that is lowest in ωB97M-V, unless all three other functionals put another lower. PBE0, and r²SCAN more so, tend to spread a hole or an extra electron too widely, which makes such ions too stable. An anion counts only if it holds its electron, in ωB97M-V and at its own structure, since the energy of one that doesn't depends on the basis.", "CCSD(T)": "On BHandHLYP's determinant of the same state, in x2c-QZVPPall with diffuse s to f functions (on H, x2c-TZVPPall with diffuse s and p). The empty orbitals are cut to the natural ones with fillings over about 10⁻⁴, and MP2 adds the rest. The valence is correlated, with the outer core of groups 1 to 12 and the filled d shell of groups 13 and 14. It isn't extrapolated to a complete basis.", "shared_terms": "Every method's value includes the same spin–orbit shift, from two-component X2C with Boettger's screening, in a split-valence basis, with 30% exact and 70% non-collinear Slater exchange, whose spin part is scaled where a transition metal's spin would otherwise change. In tests that scaling itself lowered a state by up to 0.14 eV (2% of an ionisation energy), and which states had it isn't recorded. The shift can also miss much of a degenerate level's lowering, which matters most in small radicals of heavy metals. Adiabatic values and thresholds are for 0 K, with the same unscaled zero-point energies. Vertical ones have none. An affinity is positive where the anion lies below the neutral.", "neutrals_whose_search_was_refined_in_PBE0-D3(BJ)_in_dft": ["ZrCl4(C2H4)", "ZrCl4", "C2H4"]}, "checks_against_measurements": ["On 24 measured vertical ionisation energies of transition metals' compounds (d⁰ and d¹⁰ halides and oxides, metallocenes and two carbonyls), ωB97M-V is off by a mean of 0.22 eV (2.3%), which passes the limit of 5% that was set beforehand, as do its trends. It had no case like this one, so this counts as unchecked.", "On 23 measured adiabatic ionisation energies of transition metals' compounds (small oxides, carbonyls, Cp compounds and three monofluorides), ωB97M-V is off by a mean of 0.22 eV (2.9%), which passes the limit of 5% that was set beforehand, as do its trends. It had no case like this one, so this counts as unchecked.", "On 36 measured adiabatic electron affinities of transition metals' compounds (mostly oxides and carbonyls, with only two halides), ωB97M-V is off by a mean of 0.20 eV (9.8%), which passes the limit of 12% that was set beforehand, as do its trends. It had no case like this one, so this counts as unchecked.", "On 14 measured vertical detachment energies (two thirds of them of metal halides' closed-shell anions), ωB97M-V is off by a mean of 0.13 eV (2.7%), but that is too few to judge. It gave no value for 1 more. Its mean signed error is -2.0%, and its largest is 0.22 eV. Its differences between related molecules are 17% off, and 5 of the 5 that are clearly not zero have the right sign. The other methods' mean errors are PBE0-D3(BJ) 11.1% on 14, r²SCAN-D4 15.0% on 14, B2GP-PLYP-D3(BJ) 5.4% on 14, CCSD(T) 1.2% on 14.", "On 16 measured thresholds of dissociative ionisation (of halomethanes, three hydrides and three carbonyls), ωB97M-V is off by a mean of 0.25 eV (2.1%), which passes the limit of 3% that was set beforehand, as do its trends. It had no case like this one, so this counts as unchecked.", "Vertical affinities and the other thresholds have no check of their own."], "check_of_the_search": "120 of these molecules, of up to 25 atoms, were drawn at random and calculated again from other starts, with twice the search. Of 63 main-group ones, 59 kept their ionisation energies and adiabatic affinity within 0.05 eV (about 0.5% of an ionisation energy), and in 1 a value changed by over 0.2 eV or only one search found the ion. Of 57 with a transition metal, 54 kept their ionisation energies and adiabatic affinity within 0.05 eV (about 0.5% of an ionisation energy), and in none a value changed by over 0.2 eV or only one search found the ion.", "check_in_a_second_code": "Psi4 1.11 repeated ωB97M-V's single points for 56 small molecules drawn at random, from its own first guess and with no search for the electronic state. Of 99 adiabatic ionisation energies and affinities, 88 agree within 0.02 eV (about 0.2% of an ionisation energy, or 1% of an affinity), and 9 differ by over 0.1 eV. In 8 of those Psi4's total energies are the higher, as they would be if it stopped in a higher state. The median difference is 0.3 meV. ", "ionisation": {"vertical_ionisation_energy": {"eV": {"ωB97M-V": 10.83, "PBE0-D3(BJ)": 10.45, "r²SCAN-D4": 10.19, "B2GP-PLYP-D3(BJ)": 10.82, "CCSD(T)": 11.01}, "agreement": "They agree on its sign, and span 0.82 eV (8% of ωB97M-V's).", "of_which_eV": {"spin–orbit": 0.0}}, "adiabatic_ionisation_energy": {"the_ion_is": "rearranged", "eV": {"ωB97M-V": 9.75, "PBE0-D3(BJ)": 9.56, "r²SCAN-D4": 9.47, "B2GP-PLYP-D3(BJ)": 9.78, "CCSD(T)": 9.93}, "agreement": "They agree on its sign, and span 0.46 eV (5% of ωB97M-V's).", "of_which_eV": {"zero-point": -0.04, "spin–orbit": 0.0}}, "the_ion's_relaxation_from_the_neutral's_structure_in_ωB97M-V_eV": -1.04, "the_orbital_that_is_emptied_in_ωB97M-V": {"percent_on": {"C 2p": 54, "Cl 3p": 43}, "rms_radius_Å": 2.3, "without_that_electron_it_is_a": "doublet"}, "notes": ["ZrCl4(C2H4)⁺ has 2 stretched or broken Zr–C bonds (3.93, 4.23 Å). Without the long bonds, its pieces are ZrCl4 (Hirshfeld charge +0.43) and C2H4 (Hirshfeld charge +0.57). They share the spin, and are closest at Cl and C (2.38 Å). DFT tends to favour such a sharing of the charge falsely.", "A spectrum is unlikely to show the adiabatic value, since that form is so unlike the neutral, and a barrier may lie between them."]}, "attachment": {"vertical_electron_affinity": {"eV": {"ωB97M-V": 1.2, "PBE0-D3(BJ)": 1.21, "r²SCAN-D4": 1.15, "B2GP-PLYP-D3(BJ)": 1.04, "CCSD(T)": 1.08}, "agreement": "They agree on its sign, and span 0.17 eV (14% of ωB97M-V's).", "of_which_eV": {"spin–orbit": 0.0}}, "adiabatic_electron_affinity": {"eV": {"ωB97M-V": 2.06, "PBE0-D3(BJ)": 2.09, "r²SCAN-D4": 2.12, "B2GP-PLYP-D3(BJ)": 2.0, "CCSD(T)": 2.02}, "agreement": "They agree on its sign, and span 0.12 eV (6% of ωB97M-V's).", "of_which_eV": {"zero-point": 0.06, "spin–orbit": 0.0}}, "anion's_vertical_detachment_energy": {"eV": {"ωB97M-V": 3.3, "PBE0-D3(BJ)": 3.31, "r²SCAN-D4": 3.26, "B2GP-PLYP-D3(BJ)": 3.22, "CCSD(T)": 3.21}, "agreement": "They agree on its sign, and span 0.10 eV (3% of ωB97M-V's).", "of_which_eV": {"spin–orbit": 0.0}}, "the_ion's_relaxation_from_the_neutral's_structure_in_ωB97M-V_eV": -0.8, "the_extra_electron's_orbital_in_the_relaxed_anion_in_ωB97M-V": {"percent_on": {"C 2p": 51, "Zr 4d": 29, "Cl 3p": 12, "beyond the free atoms' filled and partly filled shells": 5}, "rms_radius_Å": 2.0, "without_that_electron_it_is_a": "singlet"}}, "breaking": {"a_threshold_is": "The least energy that an electron has to bring, for two parts at rest in their lowest forms. An ion can appear later than that, since no barrier or rate of breaking is calculated, and attachment happens only at the molecule's resonances, which aren't calculated either. A negative threshold means that the step gives out energy. To break a bond into neutrals or an ion pair, an electron usually has to excite the molecule first, which can take several eV more than the energy given. Only the breaks that are listed were calculated, and another, such as one within a ligand or the loss of H2 or HX, may need less.", "breaks": [{"parts": [{"species": "ZrCl3(C2H4)", "name": "trichloro(ethylene)zirconium", "spins": {"ZrCl3(C2H4)": "doublet", "ZrCl3(C2H4)⁺": "singlet", "ZrCl3(C2H4)⁻": "singlet"}, "in_ωB97M-V_eV": {"adiabatic ionisation energy": 7.18, "adiabatic electron affinity": 2.53}}, {"species": "Cl", "name": "chlorine atom", "spins": {"Cl": "doublet", "Cl⁺": "triplet", "Cl⁻": "singlet"}, "in_ωB97M-V_eV": {"adiabatic ionisation energy": 12.99, "adiabatic electron affinity": 3.59}}], "thresholds": [{"bond dissociation energy at 0 K": "ZrCl4(C2H4) → ZrCl3(C2H4) + Cl", "eV": {"ωB97M-V": 4.03, "PBE0-D3(BJ)": 3.87, "r²SCAN-D4": 3.91, "B2GP-PLYP-D3(BJ)": 4.06, "CCSD(T)": 4.07}, "agreement": "They agree on its sign, and span 0.20 eV (5% of ωB97M-V's).", "of_which_eV": {"zero-point": -0.08, "spin–orbit": -0.04}}, {"dissociative ionisation": "e⁻ + ZrCl4(C2H4) → ZrCl3(C2H4)⁺ + Cl + 2 e⁻", "eV": {"ωB97M-V": 11.21, "PBE0-D3(BJ)": 11.15, "r²SCAN-D4": 11.19, "B2GP-PLYP-D3(BJ)": 11.19, "CCSD(T)": 11.21}, "agreement": "They agree on its sign, and span 0.06 eV (1% of ωB97M-V's).", "of_which_eV": {"zero-point": -0.05, "spin–orbit": -0.04}, "dissociation_energy_of_ZrCl4(C2H4)⁺_into_these_in_ωB97M-V_eV": 1.46}, {"dissociative ionisation": "e⁻ + ZrCl4(C2H4) → ZrCl3(C2H4) + Cl⁺ + 2 e⁻", "eV": {"ωB97M-V": 17.02, "PBE0-D3(BJ)": 16.84, "r²SCAN-D4": 16.93, "B2GP-PLYP-D3(BJ)": 16.95, "CCSD(T)": 16.98}, "agreement": "They agree on its sign, and span 0.18 eV (1% of ωB97M-V's).", "of_which_eV": {"zero-point": -0.08, "spin–orbit": -0.01}, "dissociation_energy_of_ZrCl4(C2H4)⁺_into_these_in_ωB97M-V_eV": 7.26}, {"dissociative attachment": "e⁻ + ZrCl4(C2H4) → ZrCl3(C2H4)⁻ + Cl", "eV": {"ωB97M-V": 1.5, "PBE0-D3(BJ)": 1.48, "r²SCAN-D4": 1.59, "B2GP-PLYP-D3(BJ)": 1.59, "CCSD(T)": 1.49}, "agreement": "They agree on its sign, and span 0.11 eV (7% of ωB97M-V's).", "of_which_eV": {"zero-point": -0.13, "spin–orbit": -0.04}, "dissociation_energy_of_ZrCl4(C2H4)⁻_into_these_in_ωB97M-V_eV": 3.57}, {"dissociative attachment": "e⁻ + ZrCl4(C2H4) → ZrCl3(C2H4) + Cl⁻", "eV": {"ωB97M-V": 0.45, "PBE0-D3(BJ)": 0.35, "r²SCAN-D4": 0.34, "B2GP-PLYP-D3(BJ)": 0.55, "CCSD(T)": 0.55}, "agreement": "They agree on its sign, and span 0.21 eV (47% of ωB97M-V's).", "of_which_eV": {"zero-point": -0.08, "spin–orbit": 0.0}, "dissociation_energy_of_ZrCl4(C2H4)⁻_into_these_in_ωB97M-V_eV": 2.51}, {"ion pair": "e⁻ + ZrCl4(C2H4) → ZrCl3(C2H4)⁺ + Cl⁻ + e⁻", "eV": {"ωB97M-V": 7.63, "PBE0-D3(BJ)": 7.63, "r²SCAN-D4": 7.62, "B2GP-PLYP-D3(BJ)": 7.68, "CCSD(T)": 7.68}, "agreement": "They agree on its sign, and span 0.06 eV (1% of ωB97M-V's).", "of_which_eV": {"zero-point": -0.05, "spin–orbit": 0.0}}]}, {"parts": [{"species": "ZrCl4", "name": "zirconium tetrachloride", "spins": {"ZrCl4": "singlet", "ZrCl4⁺": "doublet", "ZrCl4⁻": "doublet"}, "in_ωB97M-V_eV": {"adiabatic ionisation energy": 11.3, "adiabatic electron affinity": 1.69}}, {"species": "C2H4", "name": "ethylene", "spins": {"C2H4": "singlet", "C2H4⁺": "doublet"}, "in_ωB97M-V_eV": {"adiabatic ionisation energy": 10.23}, "notes": ["No form of C2H4⁻ was found that holds its electron and lies less than 1 eV above C2H4, in ωB97X-D3(BJ) and without zero-point energy."]}], "thresholds": [{"bond dissociation energy at 0 K": "ZrCl4(C2H4) → ZrCl4 + C2H4", "eV": {"ωB97M-V": 0.22, "PBE0-D3(BJ)": 0.22, "r²SCAN-D4": 0.19, "B2GP-PLYP-D3(BJ)": 0.24, "CCSD(T)": 0.19}, "agreement": "They agree on its sign, and span 0.05 eV (23% of ωB97M-V's).", "of_which_eV": {"zero-point": -0.07, "spin–orbit": 0.0}}, {"dissociative ionisation": "e⁻ + ZrCl4(C2H4) → ZrCl4⁺ + C2H4 + 2 e⁻", "eV": {"ωB97M-V": 11.51, "PBE0-D3(BJ)": 11.33, "r²SCAN-D4": 11.27, "B2GP-PLYP-D3(BJ)": 11.54, "CCSD(T)": 11.58}, "agreement": "They agree on its sign, and span 0.31 eV (3% of ωB97M-V's).", "of_which_eV": {"zero-point": -0.08, "spin–orbit": 0.0}, "dissociation_energy_of_ZrCl4(C2H4)⁺_into_these_in_ωB97M-V_eV": 1.76}, {"dissociative ionisation": "e⁻ + ZrCl4(C2H4) → ZrCl4 + C2H4⁺ + 2 e⁻", "eV": {"ωB97M-V": 10.45, "PBE0-D3(BJ)": 10.43, "r²SCAN-D4": 10.36, "B2GP-PLYP-D3(BJ)": 10.52, "CCSD(T)": 10.66}, "agreement": "They agree on its sign, and span 0.30 eV (3% of ωB97M-V's).", "of_which_eV": {"zero-point": -0.13, "spin–orbit": 0.0}, "dissociation_energy_of_ZrCl4(C2H4)⁺_into_these_in_ωB97M-V_eV": 0.7}, {"dissociative attachment": "e⁻ + ZrCl4(C2H4) → ZrCl4⁻ + C2H4", "eV": {"ωB97M-V": -1.47, "PBE0-D3(BJ)": -1.36, "r²SCAN-D4": -1.32, "B2GP-PLYP-D3(BJ)": -1.28, "CCSD(T)": -1.39}, "agreement": "They agree on its sign, and span 0.19 eV (13% of ωB97M-V's).", "of_which_eV": {"zero-point": -0.1, "spin–orbit": 0.0}, "dissociation_energy_of_ZrCl4(C2H4)⁻_into_these_in_ωB97M-V_eV": 0.59}, {"ion pair": "e⁻ + ZrCl4(C2H4) → ZrCl4⁻ + C2H4⁺ + e⁻", "eV": {"ωB97M-V": 8.76, "PBE0-D3(BJ)": 8.85, "r²SCAN-D4": 8.84, "B2GP-PLYP-D3(BJ)": 8.99, "CCSD(T)": 9.08}, "agreement": "They agree on its sign, and span 0.32 eV (4% of ωB97M-V's).", "of_which_eV": {"zero-point": -0.16, "spin–orbit": 0.0}}]}], "notes": ["In ωB97M-V the lowest dissociative ionisation here is e⁻ + ZrCl4(C2H4) → ZrCl4 + C2H4⁺ + 2 e⁻, at 10.45 eV. It's the lowest in the other methods too.", "In ωB97M-V the lowest dissociative attachment here is e⁻ + ZrCl4(C2H4) → ZrCl4⁻ + C2H4, at -1.47 eV. It's the lowest in the other methods too."]}, "structures": [{"species": "ZrCl4(C2H4)", "spin": "singlet", "in_ωB97X-D3(BJ)": {"parts": [{"part": "Zr", "count": 1, "Hirshfeld_charge_e": 0.59}, {"part": "Cl", "count": 3, "distances_Å": {"Zr–Cl": 2.334}, "Hirshfeld_charge_e": -0.17}, {"part": "Cl", "count": 1, "distances_Å": {"Zr–Cl": 2.314}, "Hirshfeld_charge_e": -0.17}, {"part": "C2H4", "count": 1, "distances_Å": {"Zr–C": [3.03, 3.032]}, "Hirshfeld_charge_e": 0.1}], "angles_degrees": {"C2H4–Zr–Cl": [77, 82, 83, 176], "Cl–Zr–Cl": [99, 116, 118]}, "zero_point_energy_eV": 1.61, "atoms_Å": "Zr 0.000 0.000 0.000; Cl 2.061 -0.934 -0.570; Cl -0.702 0.684 -2.096; Cl -1.762 -1.451 0.520; Cl 0.068 2.069 1.077; C 0.411 -0.485 2.963; C 1.066 -1.503 2.407; H -0.670 -0.494 3.068; H 0.935 0.375 3.362; H 2.147 -1.507 2.336; H 0.546 -2.381 2.038"}}, {"species": "ZrCl4(C2H4)⁺", "spin": "doublet", "⟨S²⟩_in_ωB97M-V": 0.76, "starts_relaxed": {"by the learned potential": 21, "by DFT": 2}, "in_ωB97X-D3(BJ)": {"parts": [{"part": "Zr", "count": 1, "Hirshfeld_charge_e": 0.69, "Hirshfeld_spin": 0.02}, {"part": "Cl", "count": 2, "distances_Å": {"Zr–Cl": 2.278}, "Hirshfeld_charge_e": -0.08, "Hirshfeld_spin": 0.0}, {"part": "Cl", "count": 1, "distances_Å": {"Zr–Cl": 2.303}, "Hirshfeld_charge_e": -0.11, "Hirshfeld_spin": 0.0}, {"part": "Cl", "count": 1, "distances_Å": {"Zr–Cl": 2.439}, "Hirshfeld_charge_e": 0.01, "Hirshfeld_spin": 0.24}, {"part": "C2H4", "count": 1, "distances_Å": {"Zr–C": [3.932, 4.23]}, "Hirshfeld_charge_e": 0.57, "Hirshfeld_spin": 0.74}], "angles_degrees": {"C2H4–Zr–Cl": [38, 64, 117, 127], "Cl–Zr–Cl": [101, 109, 112, 113]}, "zero_point_energy_eV": 1.57, "atoms_Å": "Zr 0.000 0.000 0.000; Cl 1.249 -1.405 -1.286; Cl -1.226 1.468 -1.236; Cl -1.300 -1.145 1.517; Cl 1.486 1.234 1.489; C 0.729 0.984 3.736; C 1.345 -0.240 4.003; H -0.324 1.019 3.483; H 1.206 1.913 4.028; H 2.364 -0.280 4.374; H 0.820 -1.172 3.822"}}, {"species": "ZrCl4(C2H4)⁻", "spin": "doublet", "⟨S²⟩_in_ωB97M-V": 0.75, "starts_relaxed": {"by the learned potential": 21, "by DFT": 3}, "in_ωB97X-D3(BJ)": {"parts": [{"part": "Zr", "count": 1, "Hirshfeld_charge_e": 0.45, "Hirshfeld_spin": 0.34}, {"part": "Cl", "count": 2, "distances_Å": {"Zr–Cl": 2.45}, "Hirshfeld_charge_e": -0.32, "Hirshfeld_spin": 0.01}, {"part": "Cl", "count": 2, "distances_Å": {"Zr–Cl": 2.423}, "Hirshfeld_charge_e": -0.32, "Hirshfeld_spin": 0.04}, {"part": "C2H4", "count": 1, "distances_Å": {"Zr–C": [2.4, 2.408]}, "Hirshfeld_charge_e": -0.19, "Hirshfeld_spin": 0.57}], "angles_degrees": {"C2H4–Zr–Cl": [85, 118, 120], "Cl–Zr–Cl": [92, 123, 170]}, "zero_point_energy_eV": 1.553, "atoms_Å": "Zr 0.000 0.000 0.000; Cl 2.383 0.494 -0.282; Cl -0.143 -1.018 -2.194; Cl -2.263 -0.730 0.592; Cl -0.534 2.327 0.400; C 0.597 -0.706 2.223; C 0.740 -1.819 1.381; H -0.302 -0.577 2.814; H 1.460 -0.107 2.492; H 1.716 -2.094 0.998; H -0.045 -2.564 1.321"}}], "run_times": ["ωB97X-D3(BJ) relaxations of a neutral species, with its vibrations, and its single points in four functionals and with spin–orbit coupling, and its ions at that structure, its Hartree–Fock orbitals and its dipole in small fields, in PySCF, 3 runs (5 to 11 atoms): 397 to 1,484 s each on 8 vCPUs (AMD EPYC).", "CCSD(T) in a quadruple-zeta basis, in PySCF, 6 runs (11 atoms): 806 to 12,907 s each on 32 vCPUs (AMD EPYC, Intel Xeon).", "search over the ions' shapes, conformers and spins, with the learned potential OrbMol-v2, 4 runs (5 to 11 atoms): 18 to 66 s each on 4 vCPUs (AMD EPYC).", "ωB97X-D3(BJ) relaxations of a cation, with its vibrations, and its single points in four functionals and with spin–orbit coupling, in PySCF, 3 runs (5 to 11 atoms): 734 to 2,040 s each on 8 vCPUs (AMD EPYC, Intel Xeon).", "ωB97X-D3(BJ) relaxations of an anion, with its vibrations, and its single points in four functionals and with spin–orbit coupling, in PySCF, 3 runs (5 to 11 atoms): 540 to 2,588 s each on 8 vCPUs (AMD EPYC, Intel Xeon).", "search over shapes, conformers and spins, with the learned potential OrbMol-v2 (10 atoms): 38 s on 4 vCPUs (AMD EPYC).", "CCSD(T) in a quadruple-zeta basis, in PySCF, 12 runs (5 to 10 atoms): 195 to 3,756 s each on 16 vCPUs (AMD EPYC, Intel Xeon).", "ωB97X-D3(BJ) relaxations of a neutral species, with its vibrations, and its single points in four functionals and with spin–orbit coupling, and its ions at that structure, its Hartree–Fock orbitals and its dipole in small fields, in PySCF, 2 runs (1 to 6 atoms): 20 to 58 s each on 4 vCPUs (AMD EPYC).", "CCSD(T) in a quadruple-zeta basis, in PySCF, 5 runs (1 to 6 atoms): 6 to 25 s each on 4 vCPUs (AMD EPYC).", "ωB97X-D3(BJ) relaxations of a cation, with its vibrations, and its single points in four functionals and with spin–orbit coupling, in PySCF, 2 runs (1 to 6 atoms): 14 to 63 s each on 4 vCPUs (AMD EPYC).", "ωB97X-D3(BJ) relaxations of an anion, with its vibrations, and its single points in four functionals and with spin–orbit coupling, in PySCF (1 atoms): 13 s on 4 vCPUs (AMD EPYC).", "ωB97X-D3(BJ) relaxations of an anion, in PySCF (6 atoms): 246 s on 4 vCPUs (Intel Xeon)."]}